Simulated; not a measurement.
{"series": "Wet etching by water, with 3 further water molecules: Si–SiH₃, with H or OH on the centre", "what_changes": "the number of OH groups on the centre", "about": "These values are gathered from the members' own records, and the series may have further members that aren't given here. A pair of members is compared in the methods that have both. The methods disagree on it if two put it in opposite orders, each by more than any stated margin, and it's otherwise too close to tell if one is within that margin. Signs are counted likewise. A percentage is null where the mean size is within the margin. Agreement between methods doesn't show that they're right.", "quantities": [{"quantity": "the free-energy barrier at 25 °C, in kJ/mol, as the largest rise from the separate reactants, their complex or an intermediate", "methods_and_checks": ["Each cluster is a free molecule, whose name gives the bond that breaks after a dash, or as atoms 1 and 2 of its SMILES, and one step's rate isn't a film's etch rate. The functionals' values are def2-TZVPD single points by PySCF 2.15.1, in SMD water unless another continuum is named, on B3LYP-D4's structures, which a learned potential proposed, and with B3LYP-D4's vibrations. Any CCSD(T) is Psi4 1.11's DLPNO, with MP2's correction to the basis limit and ωB97M-V's solvation. The separate reactants are the cluster alone, and the etchant with its waters, each at 1 mol/L but for water, which is pure. Every method's barrier is along the path whose top is the lowest found by ωB97M-V, though it may start from a minimum beside that path, and every method's highest free energy is on that same path, which needn't be the lowest by the other methods. These calculations missed their check against measurements. ωB97M-V's barriers are 13 kJ/mol (17%) off on average for molecules in water, and order 49 of 53 clearly different pairs rightly, but its differences are about as far off as the measured ones are large. Against films' etch rates it's 27 kJ/mol (30%) off for Si, Ge and their compounds, and 44 (54%) too low for metals' oxides. It orders only 24 of 35 clear pairs of films rightly, and wrongly makes nitride faster than silica in dilute HF, and Ge slower than Si in H₂O₂."], "members": [{"member": "SiH₃–SiH₃", "note": "Direct.", "ωB97M-V": 132.0, "PBE0-D3(BJ)": 127.3, "r²SCAN-D4": 124.6, "LC-ωPBE-D3(BJ)": 141.9, "CCSD(T)": 149.2, "ωB97M-V in C-PCM": 143.1}, {"member": "SiH₂(OH)–SiH₃", "note": "Direct.", "ωB97M-V": 101.8, "PBE0-D3(BJ)": 101.2, "r²SCAN-D4": 98.8, "LC-ωPBE-D3(BJ)": 117.7, "CCSD(T)": 114.3, "ωB97M-V in C-PCM": 110.2}, {"member": "SiH(OH)₂–SiH₃", "note": "Direct.", "ωB97M-V": 93.9, "PBE0-D3(BJ)": 90.9, "r²SCAN-D4": 85.6, "LC-ωPBE-D3(BJ)": 110.1, "CCSD(T)": 106.9, "ωB97M-V in C-PCM": 101.3}, {"member": "Si(OH)₃–SiH₃", "note": "Associative.", "ωB97M-V": 97.6, "PBE0-D3(BJ)": 94.2, "r²SCAN-D4": 89.8, "LC-ωPBE-D3(BJ)": 112.4, "CCSD(T)": 111.8, "ωB97M-V in C-PCM": 103.9}], "agreement": {"margin": 4.0, "all methods": {"on_each_member's_sign": {"agree": 4, "disagree": 0}, "on_each_pair's_order": {"agree": 4, "disagree": 0, "too_close_to_tell": 2}}, "PBE0-D3(BJ) against ωB97M-V": {"on_each_member's_sign": {"agree": 4, "disagree": 0}, "on_each_pair's_order": {"agree": 5, "disagree": 0, "too_close_to_tell": 1}, "mean_difference": -2.92, "mean_absolute_difference_as_percent_of_the_mean_size": 2.8, "mean_absolute_difference_in_changes_between_members_as_percent_of_their_mean_size": 10.7}, "r²SCAN-D4 against ωB97M-V": {"on_each_member's_sign": {"agree": 4, "disagree": 0}, "on_each_pair's_order": {"agree": 5, "disagree": 0, "too_close_to_tell": 1}, "mean_difference": -6.63, "mean_absolute_difference_as_percent_of_the_mean_size": 6.2, "mean_absolute_difference_in_changes_between_members_as_percent_of_their_mean_size": 13.8}, "LC-ωPBE-D3(BJ) against ωB97M-V": {"on_each_member's_sign": {"agree": 4, "disagree": 0}, "on_each_pair's_order": {"agree": 5, "disagree": 0, "too_close_to_tell": 1}, "mean_difference": 14.2, "mean_absolute_difference_as_percent_of_the_mean_size": 13.4, "mean_absolute_difference_in_changes_between_members_as_percent_of_their_mean_size": 16.9}, "CCSD(T) against ωB97M-V": {"on_each_member's_sign": {"agree": 4, "disagree": 0}, "on_each_pair's_order": {"agree": 4, "disagree": 0, "too_close_to_tell": 2}, "mean_difference": 14.2, "mean_absolute_difference_as_percent_of_the_mean_size": 13.4, "mean_absolute_difference_in_changes_between_members_as_percent_of_their_mean_size": 12.9}, "ωB97M-V in C-PCM against ωB97M-V": {"on_each_member's_sign": {"agree": 4, "disagree": 0}, "on_each_pair's_order": {"agree": 5, "disagree": 0, "too_close_to_tell": 1}, "mean_difference": 8.3, "mean_absolute_difference_as_percent_of_the_mean_size": 7.8, "mean_absolute_difference_in_changes_between_members_as_percent_of_their_mean_size": 13.0}}}, {"quantity": "the path's highest free energy above the separate reactants at 25 °C, in kJ/mol", "methods_and_checks": ["Each cluster is a free molecule, whose name gives the bond that breaks after a dash, or as atoms 1 and 2 of its SMILES, and one step's rate isn't a film's etch rate. The functionals' values are def2-TZVPD single points by PySCF 2.15.1, in SMD water unless another continuum is named, on B3LYP-D4's structures, which a learned potential proposed, and with B3LYP-D4's vibrations. Any CCSD(T) is Psi4 1.11's DLPNO, with MP2's correction to the basis limit and ωB97M-V's solvation. The separate reactants are the cluster alone, and the etchant with its waters, each at 1 mol/L but for water, which is pure. Every method's barrier is along the path whose top is the lowest found by ωB97M-V, though it may start from a minimum beside that path, and every method's highest free energy is on that same path, which needn't be the lowest by the other methods. These calculations missed their check against measurements. ωB97M-V's barriers are 13 kJ/mol (17%) off on average for molecules in water, and order 49 of 53 clearly different pairs rightly, but its differences are about as far off as the measured ones are large. Against films' etch rates it's 27 kJ/mol (30%) off for Si, Ge and their compounds, and 44 (54%) too low for metals' oxides. It orders only 24 of 35 clear pairs of films rightly, and wrongly makes nitride faster than silica in dilute HF, and Ge slower than Si in H₂O₂."], "members": [{"member": "SiH₃–SiH₃", "ωB97M-V": 132.0, "PBE0-D3(BJ)": 127.3, "r²SCAN-D4": 124.6, "LC-ωPBE-D3(BJ)": 141.9, "CCSD(T)": 149.2, "ωB97M-V in C-PCM": 143.1}, {"member": "SiH₂(OH)–SiH₃", "ωB97M-V": 101.8, "PBE0-D3(BJ)": 101.2, "r²SCAN-D4": 98.8, "LC-ωPBE-D3(BJ)": 117.7, "CCSD(T)": 114.3, "ωB97M-V in C-PCM": 110.2}, {"member": "SiH(OH)₂–SiH₃", "ωB97M-V": 93.9, "PBE0-D3(BJ)": 90.9, "r²SCAN-D4": 85.6, "LC-ωPBE-D3(BJ)": 110.1, "CCSD(T)": 106.9, "ωB97M-V in C-PCM": 101.3}, {"member": "Si(OH)₃–SiH₃", "ωB97M-V": 97.6, "PBE0-D3(BJ)": 94.2, "r²SCAN-D4": 89.8, "LC-ωPBE-D3(BJ)": 112.4, "CCSD(T)": 111.8, "ωB97M-V in C-PCM": 103.9}], "agreement": {"margin": 4.0, "all methods": {"on_each_member's_sign": {"agree": 4, "disagree": 0}, "on_each_pair's_order": {"agree": 4, "disagree": 0, "too_close_to_tell": 2}}, "PBE0-D3(BJ) against ωB97M-V": {"on_each_member's_sign": {"agree": 4, "disagree": 0}, "on_each_pair's_order": {"agree": 5, "disagree": 0, "too_close_to_tell": 1}, "mean_difference": -2.92, "mean_absolute_difference_as_percent_of_the_mean_size": 2.8, "mean_absolute_difference_in_changes_between_members_as_percent_of_their_mean_size": 10.7}, "r²SCAN-D4 against ωB97M-V": {"on_each_member's_sign": {"agree": 4, "disagree": 0}, "on_each_pair's_order": {"agree": 5, "disagree": 0, "too_close_to_tell": 1}, "mean_difference": -6.63, "mean_absolute_difference_as_percent_of_the_mean_size": 6.2, "mean_absolute_difference_in_changes_between_members_as_percent_of_their_mean_size": 13.8}, "LC-ωPBE-D3(BJ) against ωB97M-V": {"on_each_member's_sign": {"agree": 4, "disagree": 0}, "on_each_pair's_order": {"agree": 5, "disagree": 0, "too_close_to_tell": 1}, "mean_difference": 14.2, "mean_absolute_difference_as_percent_of_the_mean_size": 13.4, "mean_absolute_difference_in_changes_between_members_as_percent_of_their_mean_size": 16.9}, "CCSD(T) against ωB97M-V": {"on_each_member's_sign": {"agree": 4, "disagree": 0}, "on_each_pair's_order": {"agree": 4, "disagree": 0, "too_close_to_tell": 2}, "mean_difference": 14.2, "mean_absolute_difference_as_percent_of_the_mean_size": 13.4, "mean_absolute_difference_in_changes_between_members_as_percent_of_their_mean_size": 12.9}, "ωB97M-V in C-PCM against ωB97M-V": {"on_each_member's_sign": {"agree": 4, "disagree": 0}, "on_each_pair's_order": {"agree": 5, "disagree": 0, "too_close_to_tell": 1}, "mean_difference": 8.3, "mean_absolute_difference_as_percent_of_the_mean_size": 7.8, "mean_absolute_difference_in_changes_between_members_as_percent_of_their_mean_size": 13.0}}}, {"quantity": "the free energy of the whole reaction with the neutral reagent, between separate molecules with no explicit water at 25 °C, in kJ/mol", "methods_and_checks": ["Each cluster is a free molecule, whose name gives the bond that breaks after a dash, or as atoms 1 and 2 of its SMILES, and one step's rate isn't a film's etch rate. The functionals' values are def2-TZVPD single points by PySCF 2.15.1, in SMD water unless another continuum is named, on B3LYP-D4's structures, which a learned potential proposed, and with B3LYP-D4's vibrations. Any CCSD(T) is Psi4 1.11's DLPNO, with MP2's correction to the basis limit and ωB97M-V's solvation. The separate reactants are the cluster alone, and the etchant with its waters, each at 1 mol/L but for water, which is pure.", "Against eight measured equilibria, ωB97M-V's net reactions are 28 kJ/mol (109%) too favourable for the four in which HF replaces a borate's OH, and 6 (47%) off on average for the rest."], "members": [{"member": "SiH₃–SiH₃", "ωB97M-V": -83.8, "PBE0-D3(BJ)": -62.8, "r²SCAN-D4": -75.6, "LC-ωPBE-D3(BJ)": -70.0, "CCSD(T)": -78.4, "ωB97M-V in C-PCM": -87.9}, {"member": "SiH₂(OH)–SiH₃", "ωB97M-V": -119.4, "PBE0-D3(BJ)": -98.7, "r²SCAN-D4": -112.8, "LC-ωPBE-D3(BJ)": -105.2, "CCSD(T)": -114.3, "ωB97M-V in C-PCM": -123.4}, {"member": "SiH(OH)₂–SiH₃", "ωB97M-V": -132.4, "PBE0-D3(BJ)": -112.4, "r²SCAN-D4": -127.3, "LC-ωPBE-D3(BJ)": -118.0, "CCSD(T)": -127.7, "ωB97M-V in C-PCM": -136.5}, {"member": "Si(OH)₃–SiH₃", "ωB97M-V": -129.6, "PBE0-D3(BJ)": -109.9, "r²SCAN-D4": -124.5, "LC-ωPBE-D3(BJ)": -115.9, "CCSD(T)": -125.7, "ωB97M-V in C-PCM": -133.7}], "agreement": {"margin": 4.0, "all methods": {"on_each_member's_sign": {"agree": 4, "disagree": 0}, "on_each_pair's_order": {"agree": 5, "disagree": 0, "too_close_to_tell": 1}}, "PBE0-D3(BJ) against ωB97M-V": {"on_each_member's_sign": {"agree": 4, "disagree": 0}, "on_each_pair's_order": {"agree": 5, "disagree": 0, "too_close_to_tell": 1}, "mean_difference": 20.3, "mean_absolute_difference_as_percent_of_the_mean_size": 17.5, "mean_absolute_difference_in_changes_between_members_as_percent_of_their_mean_size": 2.9}, "r²SCAN-D4 against ωB97M-V": {"on_each_member's_sign": {"agree": 4, "disagree": 0}, "on_each_pair's_order": {"agree": 5, "disagree": 0, "too_close_to_tell": 1}, "mean_difference": 6.25, "mean_absolute_difference_as_percent_of_the_mean_size": 5.4, "mean_absolute_difference_in_changes_between_members_as_percent_of_their_mean_size": 6.9}, "LC-ωPBE-D3(BJ) against ωB97M-V": {"on_each_member's_sign": {"agree": 4, "disagree": 0}, "on_each_pair's_order": {"agree": 5, "disagree": 0, "too_close_to_tell": 1}, "mean_difference": 14.0, "mean_absolute_difference_as_percent_of_the_mean_size": 12.1, "mean_absolute_difference_in_changes_between_members_as_percent_of_their_mean_size": 1.6}, "CCSD(T) against ωB97M-V": {"on_each_member's_sign": {"agree": 4, "disagree": 0}, "on_each_pair's_order": {"agree": 5, "disagree": 0, "too_close_to_tell": 1}, "mean_difference": 4.77, "mean_absolute_difference_as_percent_of_the_mean_size": 4.1, "mean_absolute_difference_in_changes_between_members_as_percent_of_their_mean_size": 3.1}, "ωB97M-V in C-PCM against ωB97M-V": {"on_each_member's_sign": {"agree": 4, "disagree": 0}, "on_each_pair's_order": {"agree": 5, "disagree": 0, "too_close_to_tell": 1}, "mean_difference": -4.07, "mean_absolute_difference_as_percent_of_the_mean_size": 3.5, "mean_absolute_difference_in_changes_between_members_as_percent_of_their_mean_size": 0.2}}}]}